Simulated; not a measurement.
{"formula": "SrB2O4", "space_group": "Pbcn", "property": "point defect", "of": {"defect": "Si on B's site"}, "method": {"name": "r²SCAN supercell at one k-point, searched from several starting structures in PBEsol, corrected for its size, and set against HSE06's band edges", "program": "VASP 6.6.1, with our DFT code for the band edges and the permittivity, and pydefect 0.10.1 for the correction"}, "notes": ["Charges from +1 to −1 were calculated, in a supercell of 112 atoms whose images lie 10.9 Å apart. There, at one mean-value k-point, away from Γ, VASP relaxed nine defect structures with PBEsol, and then, with r²SCAN, the best at each charge that the defect held. A relaxation stops, often at its first step in the second functional, once it is predicted to gain under 4 meV more in the first or 8 meV in the second, and that gain is counted. One that runs out of steps may have up to 50 meV left. The size correction (after Kumagai and Oba) uses a static permittivity of 5.4 to 7.4 by axis.", "The remaining notes are on the crystal's structure and ground state.", "A real form can lie above another if it is made at high pressure or temperature. DFT can also misrank two forms, as r²SCAN puts rutile above anatase, and hcp Co above bcc.", "The gap in r²SCAN is typically 20 to 30% too narrow, by our tests."], "caution": "Some of these results are doubtful; see the notes after them.", "structure": {"cell": {"a": 12.033, "b": 4.343, "c": 6.583}, "sites": [["Sr", "4c", 0, 0.2382, 0.25], ["B", "8d", 0.1943, 0.3305, 0.6262], ["O", "8d", 0.091, 0.2364, 0.5944], ["O", "8d", 0.2112, 0.3503, 0.1471]], "relaxed_in": "r²SCAN", "starting_structure": "a measured one from the Crystallography Open Database"}, "values": {"host_band_gap_eV": 6.83, "stable_charges": [1, -1], "transition_levels": [{"charges": "+1/-1", "above_valence_band_eV": 4.48, "below_conduction_band_eV": 2.35}], "formation_energy_with_fermi_level_at_valence_band_top_eV": {"+1": -2.1, "0": 2.57, "-1": 6.87}, "formation_energy_with_fermi_level_in_mid_gap_eV": 1.32, "growth_for_these_energies": {"favours_the_defect": "most", "chemical_potentials_from_elements_at_0_K_eV": {"Si": -0.72, "B": -0.2}, "in_equilibrium_with": ["solid SrB₆ from the Materials Project", "solid SrSiO₃ from the Materials Project", "solid Sr₃Si₂B₆O₁₆ (structure by analogy)"]}, "capture_of_a_carrier": {"charge_before": -1, "captures": "hole", "zero_phonon_line_eV": 4.29, "relaxation_energy_eV": 2.15, "mean_phonon_energy_meV": 74, "huang_rhys_factor": null, "classical_barrier_to_nonradiative_capture_eV": 0.53, "emission_peak_if_radiative_eV": 2.14, "emission_width_at_300_K_eV": 1.0}}, "ground_state": {"method": "r²SCAN", "program": "our DFT code", "energy_above_hull_meV_per_atom": 7, "magnetic_order": "none"}, "notes_on_the_results": {"notes": ["Aligned by the mean electrostatic potential, HSE06's valence-band top lies 0.86 eV below r²SCAN's, and its conduction-band bottom 0.35 eV above r²SCAN's, whose gap is 5.62 eV with the supercell's settings. Unless it is said below, a deep level stays put while those edges move, so its depth changes by that edge's shift.", "The level (+1/−1) takes more than one electron at once (negative U), and there the charge 0 lies 0.19 eV higher.", "At a charge of +1, it has 4 O at 1.56 to 1.75 Å, where B had 3 O at 1.33 to 1.41 Å, and lies 0.6 Å off the site, and one O atom has moved 0.9 Å towards the defect's site. At a charge of −1, it has 3 O at 1.63 to 1.69 Å, where B had 3 O at 1.33 to 1.41 Å, and lies 0.8 Å off the site.", "At a charge of −1 the defect can capture a hole from the valence-band top, which frees 4.29 eV. The atoms then move, by 5.8 amu^½ Å in mass-weighted distance, and give 2.15 eV to phonons, so the emission peaks at 2.14 eV. Of that relaxation, 0.36 eV is the correction for the cell's size, mostly for the ions' polarisation beyond it. The motion and its forces are only those within the cell. By the forces that set off that motion, the phonons' mean energy is 74 meV, and so the Huang–Rhys factor is 29. That makes the band 0.94 eV wide at half its height in the cold, and 1.00 eV at 300 K. The two states' parabolas cross 0.53 eV up, which is the classical barrier to capture without light. Any error in HSE06's gap passes into these energies. This capture is at the level (0/−1), 4.29 eV above the valence-band top and 2.54 eV below the conduction-band bottom. That isn't among the levels above, since the state at a charge of 0 misses being stable by 0.19 eV where it comes nearest. In that state, with one unpaired electron and 48% of the atoms' spin on one Si, it has 3 O at 1.58 to 1.64 Å, where B had 3 O at 1.33 to 1.41 Å, and lies 0.4 Å off the site. Stiff modes rule the phonons' mean energy, and far softer ones the atoms' motion, so that Huang–Rhys factor can't be trusted. The hole is taken from its band's edge, though by this method it first traps itself in this crystal, by 1.02 eV, which would lower the zero-phonon line by as much. In our tests in GaN, this method's emission peaks were 0.15 to 0.9 eV too low.", "O₂ is taken as no richer than at 1000 K and 1 bar, and all else is at 0 K. With the Fermi level less than 2.10 eV above the valence-band top its energy is below zero, so it would form until it had pushed the Fermi level back. The supercell's shape and volume were held, and the strain around this Si reaches its images, so the formation energies may be too high or too low.", "Only the nearest neighbours are listed, so longer bonds may be left out. HSE06 often makes so wide a gap too narrow, by a few tenths of an eV or, in the widest, by over 2 eV, so levels may lie further from one edge or both than is given, and one just inside the true gap may be missed. The edges' error also passes into the formation energies of charged states, and of those with a shallow or localised carrier.", "The remaining notes are on the crystal's structure and ground state.", "The crystal lies 7 meV per atom above another structure of this formula, one built by analogy with a form of SrB₂S₄, in space group P2_1/c."], "on_the_method": {"known_error": "Twenty donors' levels were 0.15 eV from measured ones on average, but the seven deeper than 0.1 eV were 0.4 off and the worst 1.4; formation energies were 0.5 eV off for Schottky and Frenkel pairs, nearly all in halides, and a like calculation of neutral oxygen vacancies was 0.8 eV off."}}, "run_times": {"this_property": ["Our DFT code, r²SCAN single point (28 atoms, 24 k-points): 12 s on 4 vCPUs (Intel Xeon 6975P-C).", "Our DFT code, HSE06 single point with band energies (28 atoms, 30 k-points, bands at 1 k-point): 88 s on 16 vCPUs (AMD EPYC).", "Our DFT code, r²SCAN single point with band energies (28 atoms, 64 k-points, bands at 4 k-points): 18 s on 4 vCPUs (AMD EPYC).", "Our DFT code, r²SCAN DFPT Γ-point phonons, permittivity and Born charges with their ground state (28 atoms, 24 k-points, further k-points of its own for the field's response): 5 s on one H100 GPU.", "pydefect, finite-size charge corrections, 9 runs: 2 to 4 s each on 4 vCPUs (AMD EPYC), summing to 27 s.", "Its runs, timed or not, include those on the perfect crystal, and any on an element, but not those behind its hull of competing phases."]}}